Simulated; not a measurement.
{"material": "I4/mcm Hf₂Si(211) on Fm-3m Th(111)", "family": "joints between two conductors", "design": {"substrate": "Th", "film": "Hf2Si", "fit": 1}, "method": "One abrupt interface between two stoichiometric slabs in vacuum, at 0 K, with the film strained to the substrate. Indices are on the axes of each space group's standard setting. Each crystal was relaxed beforehand in r²SCAN+rVV10 in VASP. The learned potential PET-MAD ranked its faces and endings, and with D3 chose the arrangement, and but for magnetic metals and some other magnets set the film's thinning and inner displacements and each slab's far face, which DFT holds as they are. r²SCAN+rVV10 in our DFT code (PAW, 480 eV, dipole correction) relaxed up to 6 Å on each side of the interface, and the same atoms of each slab alone, for up to three pairs of endings. The values are those of the pair with the highest work of separation less the cost of its two cuts, which is the potential's less what the bare slabs gain in DFT.", "check_against_measurements": {"summary": "The works were compared with published values for 30 pairs. The 6 pairs of solid elements, whose values rest on estimated surface energies, were 0.27 J/m² off (root mean square), but the 24 of a metal on a carbide, nitride or boride, mostly measured as liquid drops and then raised by 28% (the median by which the solid metals' calculated surface energies exceed their liquids' measured surface tensions), were 1.3 J/m² too high on average, and their differences hardly beat predicting none (1.15 against 1.26 J/m²). The work functions of 41 faces, nearly all of elements, were 0.31 eV off, and 0.11 eV too low on average. Works between other compounds, and the distance, are unchecked. About a fifth of the library was added after this comparison: most of its magnets, ordered alloys and semimetals, every crystal of over 24 atoms, and those with Pr, Nd or a noble gas.", "properties": {"work of separation": {"bar": "missed, with an error in a change of 1.18 J/m², against a bar of 0.45 and 1.44 for predicting no change", "least_change_taken_as_resolved": "1.45 J/m²"}, "contact potential": {"bar": "missed, with an error in a change of 0.41 eV, against a bar of 0.30 and 0.82 for predicting no change", "least_change_taken_as_resolved": "0.45 eV"}}}, "warnings": ["Nothing tests how far the two crystals would react in time, or whether this interface could be grown. Other faces, endings or oxygen contents can give very different values."], "substrate": {"formula": "Th", "space_group": "Fm-3m", "lattice_lengths_A": [5.022, 5.022, 5.022], "face": "(111)", "cells_in_the_ending": 1, "outer_planes_before_relaxing": "Th, Th at 2.9 Å", "bare_work_function_eV": 3.6}, "film": {"formula": "Hf2Si", "space_group": "I4/mcm", "lattice_lengths_A": [6.538, 6.538, 5.157], "face": "(211)", "cells_in_the_ending": 1, "outer_planes_before_relaxing": "HfSi, Hf₂ at 0.6 Å, HfSi at 1.2 Å, HfSi at 2.7 Å", "on_the_relaxed_bare_face": "each element's outermost atom lies at a depth of 0.0 Å for Si and 0.4 Å for Hf", "note": "The lattice lengths are the unstrained crystal's, and the bare levels the strained film's.", "bare_work_function_eV": 4.22}, "fit": "3 cells of Hf₂Si(211) on 12 of Th(111), with [1-31] along [01-1], in 131.0 Å² and 138 atoms; the film is strained by +2.5% and −1.6% in the plane and −0.1% along its normal", "values": {"work_of_separation_J_per_m2": 2.71, "shortest_distance_across_A": 2.78, "contact_potential_eV": 0.61}, "standard_errors": {}, "definitions": {"work_of_separation_J_per_m2": "The energy to part the interface into two relaxed slabs, with the film still strained.", "shortest_distance_across_A": "The shortest distance between an atom of the substrate and one of the film.", "contact_potential_eV": "The film's work function less the substrate's, on the bare faces that join."}, "search": ["the learned potential PET-MAD, with D3's dispersion, relaxed 32 placings, and has a work of separation of 2.96 J/m² for this one", "Hf₂Si ends, before relaxing and in one cell of its face, in HfSi, Hf₂ at 0.6 Å, HfSi at 1.2 Å, HfSi at 2.7 Å"], "other_endings": [], "bonding": "shortest distance across 2.78 Å (Si–Th, the film's atom first); contacts within 1.17 times their covalent radii and 0.7 Å of both atoms' shortest: Si–Th 7.6 per nm² at 2.78–3.59 Å, Hf–Th 15.3 per nm² at 3.02–3.92 Å", "structure": {"cell_A": [[-5.326, -9.226, 0.0], [10.653, -6.15, 0.0], [0.0, 0.0, 35.84]], "symbols": "Th Th Th Th Th Th Th Th Th Th Th Th Th Th Th Th Th Th Th Th Th Th Th Th Th Th Th Th Th Th Th Th Th Th Th Th Th Th Th Th Th Th Th Th Th Th Th Th Si Hf Hf Hf Hf Si Si Hf Hf Hf Hf Si Si Hf Hf Hf Hf Si Si Hf Hf Hf Hf Si Si Hf Hf Hf Hf Si Si Hf Hf Hf Hf Si Si Hf Hf Hf Hf Si Si Hf Hf Hf Hf Si Si Hf Hf Hf Hf Si Si Hf Hf Hf Hf Si Si Hf Hf Hf Hf Si Si Hf Hf Hf Hf Si Si Hf Hf Hf Hf Si Si Hf Hf Hf Hf Si Si Hf Hf Hf Hf Si", "substrate_atoms": 48, "positions_from_the_learned_potential_A": [[1.78, -9.19, 6.85], [-0.0, -8.19, 9.6], [-1.8, -7.05, 12.33], [-1.9, -9.03, 14.95], [0.0, -6.11, 6.85], [-1.78, -5.12, 9.6], [7.06, -10.25, 12.5], [7.11, -12.26, 15.33], [7.1, -12.26, 6.85], [5.33, -11.27, 9.6], [3.59, -10.16, 12.76], [3.64, -12.0, 15.7], [5.33, -9.19, 6.85], [3.55, -8.19, 9.6], [1.62, -7.34, 12.37], [1.22, -9.14, 15.67], [3.55, -6.11, 6.85], [1.78, -5.12, 9.6], [0.1, -4.07, 12.43], [-0.0, -5.87, 15.24], [1.78, -3.04, 6.85], [-0.0, -2.04, 9.6], [8.91, -7.29, 12.32], [-1.73, -3.21, 15.31], [8.88, -9.19, 6.85], [7.1, -8.19, 9.6], [5.39, -7.11, 12.45], [5.62, -8.54, 15.68], [7.1, -6.11, 6.85], [5.33, -5.12, 9.6], [3.53, -4.17, 12.35], [3.22, -6.37, 15.05], [0.0, -12.26, 6.85], [-1.78, -11.27, 9.6], [1.75, -1.05, 12.36], [2.42, -3.05, 15.35], [-1.78, -9.19, 6.85], [-3.55, -8.19, 9.6], [5.26, -13.46, 12.7], [0.37, -0.56, 15.66], [5.33, -15.34, 6.85], [3.55, -14.34, 9.6], [1.86, -13.3, 12.36], [7.78, -6.07, 15.13], [3.55, -12.26, 6.85], [1.78, -11.27, 9.6], [-0.0, -10.4, 12.48], [5.53, -3.66, 15.2], [2.78, -7.08, 28.99], [0.67, -3.02, 28.63], [3.64, -4.53, 28.34], [0.15, -8.08, 28.29], [-2.28, -10.62, 27.94], [1.11, -5.58, 27.82], [4.78, -2.95, 26.42], [2.84, -7.05, 26.19], [0.43, -1.44, 25.88], [2.21, -3.94, 25.78], [-0.15, -6.51, 25.46], [-2.14, -10.62, 25.17], [-3.75, -9.07, 23.91], [4.94, -2.93, 23.67], [2.54, -5.51, 23.34], [-0.99, -9.03, 23.21], [1.94, -2.38, 22.88], [-0.03, -6.49, 22.64], [3.68, -3.91, 21.35], [-3.61, -9.05, 21.11], [-0.69, -10.59, 20.76], [1.1, -4.9, 20.64], [4.06, -6.46, 20.36], [2.07, -2.35, 20.09], [0.44, -0.76, 18.78], [3.77, -3.93, 18.55], [1.45, -6.44, 18.18], [-2.11, -10.09, 18.06], [0.72, -3.33, 17.88], [4.24, -6.46, 17.69], [8.11, -6.06, 28.99], [0.67, -11.22, 28.63], [3.64, -12.74, 28.34], [5.47, -7.06, 28.29], [3.05, -9.6, 27.94], [6.44, -4.55, 27.82], [4.78, -11.15, 26.42], [8.17, -6.02, 26.19], [0.43, -9.64, 25.88], [2.21, -12.14, 25.78], [5.18, -5.48, 25.46], [3.19, -9.6, 25.17], [1.58, -8.04, 23.91], [4.94, -11.13, 23.67], [2.54, -13.71, 23.34], [4.33, -8.0, 23.21], [1.94, -10.58, 22.88], [5.29, -5.46, 22.64], [3.69, -12.11, 21.44], [1.7, -8.01, 21.11], [4.66, -9.57, 20.82], [6.43, -3.86, 20.69], [9.37, -5.44, 20.38], [2.07, -10.52, 20.16], [0.48, -8.97, 18.76], [3.83, -12.12, 18.78], [6.72, -5.37, 18.24], [3.29, -9.04, 18.15], [0.88, -11.52, 17.94], [4.1, -14.53, 17.64], [-2.54, -8.11, 28.99], [6.0, -10.19, 28.63], [-1.69, -5.56, 28.34], [-5.18, -9.11, 28.29], [8.37, -8.57, 27.94], [6.44, -12.75, 27.82], [-0.55, -3.97, 26.42], [-2.49, -8.07, 26.19], [5.76, -8.62, 25.88], [7.54, -11.11, 25.78], [5.18, -13.68, 25.46], [8.51, -8.57, 25.17], [6.91, -7.02, 23.91], [-0.39, -3.96, 23.67], [-2.79, -6.53, 23.34], [9.66, -6.98, 23.21], [7.26, -9.55, 22.88], [5.29, -13.66, 22.64], [-1.63, -4.94, 21.35], [7.04, -7.0, 21.12], [-0.68, -2.39, 20.78], [6.45, -12.08, 20.69], [-1.27, -7.48, 20.3], [7.43, -9.53, 20.12], [5.8, -7.96, 18.8], [-1.56, -4.98, 18.54], [-3.92, -7.48, 18.25], [8.52, -7.93, 18.12], [6.14, -10.55, 17.93], [-1.15, -7.51, 17.5]], "relaxed_positions_A": [[1.78, -9.19, 6.85], [-0.0, -8.19, 9.6], [-1.81, -7.15, 12.4], [-1.82, -9.12, 15.16], [0.0, -6.11, 6.85], [-1.78, -5.12, 9.6], [7.08, -10.23, 12.52], [7.16, -12.23, 15.41], [7.1, -12.26, 6.85], [5.33, -11.27, 9.6], [3.58, -10.21, 12.64], [3.58, -12.22, 15.64], [5.33, -9.19, 6.85], [3.55, -8.19, 9.6], [1.76, -7.26, 12.41], [1.46, -9.19, 15.66], [3.55, -6.11, 6.85], [1.78, -5.12, 9.6], [0.04, -4.08, 12.43], [-0.03, -6.01, 15.27], [1.78, -3.04, 6.85], [-0.0, -2.04, 9.6], [8.91, -7.17, 12.52], [-1.8, -3.17, 15.44], [8.88, -9.19, 6.85], [7.1, -8.19, 9.6], [5.34, -7.15, 12.46], [5.31, -9.02, 15.51], [7.1, -6.11, 6.85], [5.33, -5.12, 9.6], [3.55, -4.12, 12.39], [3.29, -6.27, 15.17], [0.0, -12.26, 6.85], [-1.78, -11.27, 9.6], [1.78, -1.04, 12.39], [2.03, -3.04, 15.3], [-1.78, -9.19, 6.85], [-3.55, -8.19, 9.6], [5.35, -13.37, 12.64], [0.22, -0.35, 15.65], [5.33, -15.34, 6.85], [3.55, -14.34, 9.6], [1.83, -13.31, 12.53], [7.23, -6.13, 15.45], [3.55, -12.26, 6.85], [1.78, -11.27, 9.6], [0.05, -10.28, 12.51], [5.23, -3.16, 15.31], [2.76, -7.02, 29.08], [0.65, -2.96, 28.72], [3.61, -4.48, 28.43], [0.12, -8.02, 28.39], [-2.31, -10.56, 28.03], [1.08, -5.52, 27.91], [4.75, -2.89, 26.52], [2.81, -6.99, 26.29], [0.41, -1.38, 25.98], [2.18, -3.88, 25.87], [-0.18, -6.45, 25.55], [-2.17, -10.57, 25.26], [-3.77, -9.01, 24.0], [4.91, -2.87, 23.76], [2.51, -5.45, 23.43], [-1.02, -8.97, 23.3], [1.91, -2.32, 22.98], [-0.06, -6.43, 22.74], [3.65, -3.84, 21.44], [-3.65, -8.99, 21.19], [-0.72, -10.53, 20.83], [1.08, -4.84, 20.72], [4.04, -6.39, 20.46], [2.04, -2.29, 20.19], [0.39, -0.7, 18.83], [3.73, -3.86, 18.64], [1.42, -6.37, 18.25], [-2.14, -10.08, 18.14], [0.69, -3.27, 17.99], [4.25, -6.4, 17.78], [8.08, -6.0, 29.08], [0.65, -11.16, 28.72], [3.61, -12.68, 28.43], [5.45, -7.0, 28.39], [3.02, -9.54, 28.03], [6.41, -4.49, 27.91], [4.75, -11.09, 26.52], [8.14, -5.96, 26.29], [0.41, -9.59, 25.98], [2.18, -12.08, 25.87], [5.15, -5.42, 25.55], [3.16, -9.54, 25.26], [1.55, -7.98, 24.0], [4.91, -11.07, 23.76], [2.51, -13.65, 23.43], [4.31, -7.94, 23.3], [1.91, -10.52, 22.98], [5.27, -5.4, 22.74], [3.67, -12.04, 21.51], [1.68, -7.95, 21.2], [4.64, -9.51, 20.9], [6.41, -3.78, 20.81], [9.35, -5.35, 20.47], [2.05, -10.45, 20.26], [0.46, -8.91, 18.83], [3.79, -12.0, 18.82], [6.7, -5.3, 18.45], [3.24, -8.93, 18.28], [0.86, -11.47, 18.07], [4.0, -14.47, 17.73], [-2.57, -8.05, 29.08], [5.97, -10.14, 28.72], [-1.72, -5.5, 28.43], [-5.21, -9.05, 28.39], [8.35, -8.51, 28.03], [6.41, -12.7, 27.91], [-0.57, -3.91, 26.52], [-2.51, -8.01, 26.29], [5.73, -8.56, 25.98], [7.51, -11.05, 25.87], [5.15, -13.62, 25.55], [8.49, -8.52, 25.26], [6.88, -6.96, 24.0], [-0.42, -3.9, 23.76], [-2.81, -6.47, 23.43], [9.63, -6.92, 23.3], [7.24, -9.49, 22.98], [5.27, -13.6, 22.74], [-1.66, -4.88, 21.45], [7.01, -6.94, 21.22], [-0.7, -2.33, 20.86], [6.42, -12.02, 20.77], [-1.29, -7.42, 20.41], [7.4, -9.47, 20.23], [5.78, -7.91, 18.89], [-1.61, -4.9, 18.64], [-3.97, -7.42, 18.33], [8.48, -7.88, 18.23], [6.15, -10.47, 18.04], [-1.22, -7.43, 17.62]], "largest_force_eV_per_A": 0.079}, "run_times": ["structure search with the learned potential PET-MAD and D3 (138 atoms): 251 s on 16 vCPUs (AMD EPYC).", "r²SCAN+rVV10 relaxation of a slab in our DFT code, 2 runs (90 to 138 atoms): 87 to 2,855 s each on 16 vCPUs (AMD EPYC).", "r²SCAN+rVV10 single point of a slab in our DFT code (138 atoms): 418 s on 60 vCPUs (AMD EPYC).", "r²SCAN+rVV10 relaxation of a slab in our DFT code (48 atoms): 318 s on 16 vCPUs (AMD EPYC).", "r²SCAN+rVV10 single point of a slab in our DFT code (48 atoms): 241 s on 16 vCPUs (AMD EPYC).", "r²SCAN+rVV10 single point of a slab in our DFT code (90 atoms): 174 s on 16 vCPUs (Intel Xeon)."]}